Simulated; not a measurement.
{"material": "Ti₂AlC on diamond(111)", "family": "contacts to diamond", "design": {"semiconductor": "diamond", "face": "(111)", "contact": "Ti2AlC", "termination": null}, "name": "Ti₂AlC on diamond(111)", "semiconductor": "diamond", "semiconductor_face": "(111)", "contact": "Ti2AlC", "contact_structure": "MAX phase", "contact_space_group": "P6_3/mmc", "spin": "none, so any magnetic order is left out", "terminating_element": null, "segregated_element": null, "method": "Periodic cells of alternating semiconductor and contact, each with two interfaces and its own orientation of the contact, which takes the strain. The learned potential PET-MAD chose each cell's endings and arrangement. Our DFT code then relaxed all but the semiconductor's middle in r²SCAN (PAW, 480 eV). A barrier joins r²SCAN's Fermi level to the bulk's HSE06 band edges through the electrostatic potential in that middle, with spin–orbit coupling in the valence edge. It and the interface energy are means of the cell's two interfaces. The interface energy is against the bulk semiconductor and the strained contact, whose strain energy is the learned potential's, at the chemical potentials given, which are in the middle of any range that is left free, and against the pure element for any added atoms. That with no reservoir has each cell at the potentials that favour it least, of those that the two crystals allow. A relaxation has settled once its forces are under 0.12 eV/Å and the next step promises under 0.03 eV, or once they are under 0.35 eV/Å and two steps have gained under 0.03 eV.", "check_against_measurements": {"summary": "This method failed its comparison with measurements on such contacts. Against published hole barriers of 38 contacts on bare or terminated diamond, it was 0.62 eV off (root mean square), and 0.31 eV too high on average. The difference between two contacts or terminations was 0.66 eV off, which ties with the 0.67 eV of predicting none. Compounds and interface energies are unchecked. That comparison came before terminated faces were made to keep their order, and a rerun of most of those cases was no better. The calculated gap is 5.30 eV, against a measured 5.47 (as quoted by Baumann and Nemanich, Journal of Applied Physics 83, 2072, 1998). So these values are this method's, and aren't known to be a real contact's.", "properties": {}}, "notes": ["with one cell, the barrier is that of the arrangement found, and another search could give a different one", "every interface is clean and at 0 K; the search lets the outer 3 to 4 Å of each crystal mix, which for a reactive metal can take up most or all of the contact, as that may be only 11 Å thick", "the search is short and can miss the lowest arrangement, and the barriers have no image lowering or band bending", "the k-mesh is shifted to leave out the zone's centre, so states at a band's very edge aren't sampled; a negative barrier means that the Fermi level lies in the band, and its size is rough", "VASP supplied the band edges' small steps from the k-mesh to the true extrema, and the spin–orbit shift"], "electron_barrier_eV": 4.32, "hole_barrier_eV": 0.98, "hse06_band_gap_eV": 5.3, "interface_energy_J_per_m2": 1.08, "interface_energy_with_no_reservoir_J_per_m2": 2.89, "values_are": "means over the cells", "cells_without_a_result": 0, "barrier_standard_error_eV": 0.14, "barrier_standard_error_is": "from the 0.14 eV by which such a contact's cells usually scatter", "chemical_potentials_against_the_elements_eV": {"C": 0.0, "Ti": -0.83, "Al": -1.66}, "cells": [{"contact_face": "(0001)", "contact_strains_percent": [-4.8, -4.8], "area_angstrom2": 22.0, "formula": "C81Al6Ti18", "electron_barrier_eV": 4.32, "hole_barrier_eV": 0.98, "interface_energy_J_per_m2": 1.08, "k_mesh": [6, 6, 1], "largest_force_eV_per_angstrom": 0.263, "relaxation_settled": true, "thickest_mixed_layer_angstrom": 0.0, "contact_atoms": 33, "contact_atoms_over_3.6_angstrom_from_the_semiconductors": 21, "structure_from_the_learned_potential": {"lattice_angstrom": [[5.035, 0.0, 0.0], [-2.518, 4.361, 0.0], [-1.691, -0.021, 37.315]], "species": ["Ti", "Ti", "Ti", "C", "C", "C", "Ti", "Ti", "Ti", "C", "C", "C", "C", "C", "C", "C", "C", "C", "C", "C", "C", "C", "C", "C", "C", "C", "C", "C", "C", "C", "C", "C", "C", "C", "C", "C", "C", "C", "C", "C", "C", "C", "C", "C", "C", "C", "C", "C", "C", "C", "C", "C", "C", "C", "C", "C", "C", "C", "C", "C", "C", "C", "C", "C", "C", "C", "C", "C", "C", "C", "C", "C", "C", "C", "C", "C", "C", "C", "C", "C", "C", "Ti", "Ti", "Ti", "C", "C", "C", "Ti", "Ti", "Ti", "Al", "Al", "Al", "Ti", "Ti", "Ti", "C", "C", "C", "Ti", "Ti", "Ti", "Al", "Al", "Al"], "cartesian_positions_angstrom": [[1.674, 1.441, -12.842], [1.678, 4.371, -12.841], [-0.822, 2.903, -12.842], [0.83, 2.907, -11.65], [3.368, 1.439, -11.65], [-1.667, 4.371, -11.65], [2.522, 2.906, -10.56], [0.002, 4.362, -10.379], [0.007, 1.456, -10.341], [1.268, 0.728, -8.493], [0.001, 2.917, -8.498], [3.779, 0.728, -8.503], [2.526, 2.909, -8.45], [0.003, 1.458, -8.013], [2.525, 1.458, -7.983], [-1.255, 3.635, -7.982], [1.268, 3.639, -7.984], [0.0, 1.457, -6.427], [2.52, 1.446, -6.416], [1.252, 3.642, -6.414], [-1.247, 3.64, -6.418], [0.004, 0.001, -5.922], [-1.259, 2.184, -5.918], [1.261, 2.182, -5.918], [0.0, 4.363, -5.898], [-0.001, 0.005, -4.37], [-1.259, 2.182, -4.367], [1.257, 2.182, -4.368], [2.514, 0.004, -4.36], [1.256, 0.73, -3.848], [-0.003, 2.909, -3.854], [3.775, 0.731, -3.856], [2.518, 2.91, -3.857], [1.259, 0.727, -2.313], [0.0, 2.907, -2.313], [3.777, 0.727, -2.313], [2.518, 2.907, -2.313], [2.518, 1.454, -1.799], [1.259, 3.634, -1.799], [0.0, 1.454, -1.799], [-1.259, 3.634, -1.799], [2.518, 1.454, -0.257], [1.259, 3.634, -0.257], [0.0, 1.454, -0.257], [-1.259, 3.634, -0.257], [-1.259, 2.18, 0.257], [-2.518, 4.361, 0.257], [1.259, 2.18, 0.257], [0.0, 4.361, 0.257], [-1.259, 2.18, 1.799], [-2.518, 4.361, 1.799], [1.259, 2.18, 1.799], [0.0, 4.361, 1.799], [0.0, 2.907, 2.313], [1.259, 0.727, 2.313], [2.518, 2.907, 2.313], [3.777, 0.727, 2.313], [0.004, 2.906, 3.849], [1.264, 0.726, 3.853], [2.519, 2.904, 3.852], [3.777, 0.724, 3.856], [0.002, 1.451, 4.357], [1.259, 3.633, 4.365], [-1.255, 3.632, 4.368], [2.521, 1.449, 4.367], [0.003, 1.451, 5.9], [1.262, 3.632, 5.914], [-1.253, 3.632, 5.918], [2.522, 1.449, 5.915], [0.005, 0.006, 6.414], [-1.25, 2.174, 6.413], [1.258, 2.174, 6.412], [2.524, 0.002, 6.423], [5.039, -0.004, 7.979], [-1.259, 2.178, 7.978], [1.268, 2.181, 7.975], [2.523, 0.0, 8.01], [2.52, 2.905, 8.438], [3.786, 0.728, 8.493], [1.255, 0.728, 8.486], [0.006, 2.896, 8.487], [-0.002, 4.345, 10.336], [-0.0, 1.438, 10.37], [2.517, 2.889, 10.544], [4.189, -0.006, 11.637], [1.669, 1.422, 11.64], [-0.825, 2.888, 11.639], [3.362, 1.423, 12.833], [-1.671, 4.352, 12.833], [0.827, 2.891, 12.834], [-0.003, 4.347, 15.145], [-0.003, 1.44, 15.144], [2.515, 2.893, 15.148], [0.835, 2.891, 17.46], [-1.683, 4.344, 17.46], [3.352, 1.438, 17.46], [1.674, 4.343, 18.65], [1.674, 1.436, 18.65], [-0.844, 2.89, 18.65], [-0.006, 4.344, 19.847], [-0.005, 1.437, 19.847], [2.512, 2.891, 19.847], [0.833, 2.891, 22.159], [-1.685, 4.344, 22.164], [3.35, 1.437, 22.162]]}, "structure_relaxed_in_r2scan": {"lattice_angstrom": [[5.035, 0.0, 0.0], [-2.518, 4.361, 0.0], [-1.688, 0.003, 37.322]], "species": ["Ti", "Ti", "Ti", "C", "C", "C", "Ti", "Ti", "Ti", "C", "C", "C", "C", "C", "C", "C", "C", "C", "C", "C", "C", "C", "C", "C", "C", "C", "C", "C", "C", "C", "C", "C", "C", "C", "C", "C", "C", "C", "C", "C", "C", "C", "C", "C", "C", "C", "C", "C", "C", "C", "C", "C", "C", "C", "C", "C", "C", "C", "C", "C", "C", "C", "C", "C", "C", "C", "C", "C", "C", "C", "C", "C", "C", "C", "C", "C", "C", "C", "C", "C", "C", "Ti", "Ti", "Ti", "C", "C", "C", "Ti", "Ti", "Ti", "Al", "Al", "Al", "Ti", "Ti", "Ti", "C", "C", "C", "Ti", "Ti", "Ti", "Al", "Al", "Al"], "cartesian_positions_angstrom": [[1.68, 1.43, -12.825], [1.682, 4.356, -12.825], [-0.817, 2.89, -12.825], [0.843, 2.891, -11.625], [3.366, 1.432, -11.628], [-1.668, 4.348, -11.627], [2.527, 2.887, -10.51], [0.006, 4.343, -10.372], [0.006, 1.438, -10.356], [1.274, 0.732, -8.493], [-0.008, 2.911, -8.493], [3.776, 0.716, -8.494], [2.521, 2.91, -8.426], [0.002, 1.452, -8.026], [2.524, 1.462, -7.982], [-1.263, 3.635, -7.983], [1.263, 3.628, -7.984], [-0.008, 1.451, -6.428], [2.511, 1.444, -6.415], [1.241, 3.631, -6.416], [-1.257, 3.639, -6.416], [-0.008, -0.004, -5.923], [-1.267, 2.18, -5.922], [1.251, 2.176, -5.915], [-0.007, 4.36, -5.899], [-0.004, 0.002, -4.37], [-1.259, 2.177, -4.369], [1.254, 2.176, -4.362], [2.517, -0.003, -4.358], [1.254, 0.723, -3.855], [-0.006, 2.903, -3.854], [3.776, 0.726, -3.854], [2.516, 2.907, -3.864], [1.259, 0.727, -2.313], [0.0, 2.907, -2.313], [3.777, 0.727, -2.313], [2.518, 2.907, -2.313], [2.518, 1.454, -1.799], [1.259, 3.634, -1.799], [0.0, 1.454, -1.799], [-1.259, 3.634, -1.799], [2.518, 1.454, -0.257], [1.259, 3.634, -0.257], [0.0, 1.454, -0.257], [-1.259, 3.634, -0.257], [-1.259, 2.18, 0.257], [-2.518, 4.361, 0.257], [1.259, 2.18, 0.257], [0.0, 4.361, 0.257], [-1.259, 2.18, 1.799], [-2.518, 4.361, 1.799], [1.259, 2.18, 1.799], [0.0, 4.361, 1.799], [0.0, 2.907, 2.313], [1.259, 0.727, 2.313], [2.518, 2.907, 2.313], [3.777, 0.727, 2.313], [-0.0, 2.909, 3.856], [1.261, 0.725, 3.855], [2.518, 2.905, 3.862], [3.774, 0.727, 3.854], [0.0, 1.453, 4.358], [1.258, 3.635, 4.366], [-1.259, 3.635, 4.367], [2.518, 1.451, 4.374], [-0.0, 1.453, 5.898], [1.254, 3.633, 5.918], [-1.261, 3.635, 5.919], [2.518, 1.452, 5.929], [-0.006, 0.007, 6.414], [-1.248, 2.179, 6.416], [1.25, 2.175, 6.415], [2.514, -0.005, 6.434], [5.029, -0.004, 7.984], [-1.261, 2.187, 7.985], [1.267, 2.177, 7.982], [2.518, -0.002, 8.031], [2.518, 2.91, 8.429], [3.775, 0.74, 8.498], [1.249, 0.722, 8.497], [0.012, 2.897, 8.495], [-0.005, 4.346, 10.359], [-0.004, 1.438, 10.375], [2.51, 2.885, 10.514], [4.189, -0.015, 11.626], [1.669, 1.43, 11.636], [-0.842, 2.888, 11.628], [3.356, 1.422, 12.829], [-1.68, 4.347, 12.827], [0.819, 2.89, 12.827], [-0.002, 4.345, 15.143], [-0.004, 1.44, 15.143], [2.513, 2.892, 15.143], [0.835, 2.891, 17.474], [-1.683, 4.344, 17.474], [3.354, 1.437, 17.473], [1.674, 4.344, 18.663], [1.675, 1.437, 18.662], [-0.843, 2.891, 18.663], [-0.004, 4.345, 19.852], [-0.003, 1.438, 19.851], [2.514, 2.891, 19.851], [0.836, 2.89, 22.182], [-1.682, 4.342, 22.182], [3.351, 1.437, 22.182]]}}], "notes_on_the_results": {"notes": ["the search could add or remove atoms at the chemical potentials given, as if from a reservoir, and the interface energy includes what that gained; had the two crystals been their only source, with pure elements left over, the same cells would give 2.89 J/m², or less if those elements reacted in turn"]}, "run_times": ["structure search with the learned potential PET-MAD (105 atoms): 827 s on 16 vCPUs (AMD EPYC).", "r²SCAN relaxation in our DFT code (105 atoms): 299 s on 16 vCPUs (Intel Xeon).", "r²SCAN single point in our DFT code (105 atoms): 204 s on 16 vCPUs (Intel Xeon)."]}